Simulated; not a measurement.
{"formula": "Rb2Zn2AsP", "space_group": "P-6m2", "property": "doping limits", "method": {"name": "r²SCAN+rVV10 supercells of the charged native defects, at one k-point, corrected for their size, and set against HSE06's band edges", "program": "VASP 6.6.1, with our DFT code for the band edges and the permittivity, and pydefect 0.10.1 for the correction", "known_error": "Where two crystals' limits differed by 0.75 eV or more, the one with the lower value had reached the higher measured carrier density in 26 of 26 p-type pairs, mostly against three oxides, and 36 of 47 n-type ones, and in wide gaps the limits can be too hopeful by 0.7 eV or more."}, "notes": ["A limit is the Fermi level at which the first of these native defects costs nothing, and says nothing of whether a dopant dissolves or is shallow."], "caution": "The crystal's structure or ground state is in some doubt; see the notes after the results.", "values": {"host_band_gap_eV": 1.18, "p_type_limit_above_valence_band_eV": -0.95, "n_type_limit_below_conduction_band_eV": -0.61, "growth_for_these_limits": "the best for each doping"}, "structure": {"cell": {"a": 4.144, "c": 10.777}, "sites": [["Rb", "2g", 0, 0, 0.2472], ["Zn", "1c", "1/3", "2/3", 0], ["Zn", "1f", "2/3", "1/3", 0.5], ["As", "1d", "1/3", "2/3", 0.5], ["P", "1e", "2/3", "1/3", 0]], "relaxed_in": "r²SCAN+rVV10", "starting_structure": "a calculated one from the Open Quantum Materials Database"}, "ground_state": {"method": "r²SCAN+rVV10", "program": "our DFT code", "energy_above_hull_meV_per_atom": 7, "magnetic_order": "none"}, "notes_on_the_results": {"notes": ["The limits are from vacancies of Rb, Zn, As and P; interstitial Rb, Zn, As and P; the antisites P on Rb, P on Zn, As on Rb, As on Zn, Rb on P, Rb on As, Zn on P, Zn on As and Zn on Rb. Net charges are in brackets, with any spin. With its electrons paired, each is taken at its usual charges, or, if it has none, at growing charges of both signs, up to one that is too great for it, and beyond 4 only as far as its ions' full charges lead. Unpaired electrons are tried where one of those states has a level for them. A listed state needn't be the defect's stable one anywhere in the gap, and at a high charge may include carriers that the host traps beside it. The supercell has 54 atoms, and its images lie 10.8 Å apart. There, at one mean-value k-point, away from Γ, VASP relaxed 170 defect structures with PBEsol, and then, with r²SCAN+rVV10, each defect's best at each charge that it held. A relaxation stops, often at its first step in the second functional, once it is predicted to gain under 4 meV more in the first or 8 meV in the second, and that gain is counted. One that runs out of steps may have up to 50 meV left. The size correction (after Kumagai and Oba) uses a static permittivity of 6.7 to 13.0 by axis.", "Aligned by the mean electrostatic potential, HSE06's valence-band top lies 0.23 eV below r²SCAN+rVV10's, and its conduction-band bottom 0.14 eV above r²SCAN+rVV10's, whose gap is 0.81 eV with the supercell's settings. The chemical potentials are bounded by the crystal's competing phases, calculated in our DFT code with r²SCAN+rVV10 at 0 K. Any lower form of its own formula is ignored. These energies put the crystal 7 meV per atom above its competing phases of other formulas, which is within the functional's error, so it is taken as level with them, which narrows the chemical potentials' range or fixes them.", "p-type limit: −0.95 eV, counted from the valence-band top into the gap, and so inside the band. Only with the Fermi level there would the P vacancy (3+), interstitial Zn (2+) and P on Zn (3+) cost nothing. This is with chemical potentials, counted from the elements at 0 K, of −0.67 eV for Rb, −0.25 eV for Zn, −0.79 eV for As and −0.74 eV for P, in equilibrium with solid RbZnAs (structure by analogy) and solid RbZnP (structure by analogy).", "In that growth, with the Fermi level at the valence-band top, the formation energies, in the order in which the donors would pin it, are 2.84 eV for the P vacancy (3+), 1.90 eV for interstitial Zn (2+), 2.84 eV for P on Zn (3+), 3.21 eV for Zn on P (3+), 3.24 eV for the As vacancy (3+), 2.24 eV for the P vacancy (2+, spin 1/2), 1.19 eV for As on Zn (+), 3.63 eV for Zn on As (3+), 4.86 eV for Rb on P (4+), 1.24 eV for P on Zn (+), 2.50 eV for the As vacancy (2+, spin 1/2), 2.61 eV for Zn on P (2+, spin 1/2), 5.27 eV for Rb on As (4+), 2.67 eV for Zn on As (2+, spin 1/2), 4.06 eV for Rb on P (3+, spin 1/2), 4.48 eV for Rb on As (3+, spin 1/2), 4.90 eV for interstitial P (3+), 1.72 eV for Zn on Rb (+), 5.15 eV for interstitial As (3+), 3.70 eV for As on Rb (2+), 3.86 eV for Rb on P (2+), 4.08 eV for Rb on As (2+), 4.09 eV for interstitial P (2+, spin 1/2), 2.10 eV for the As vacancy (+), 4.28 eV for interstitial As (2+, spin 1/2), 2.16 eV for the P vacancy (+), 2.31 eV for Zn on P (+), 2.31 eV for interstitial Rb (+), 2.34 eV for Zn on As (+), 2.54 eV for interstitial Zn (+, spin 1/2), 2.65 eV for interstitial P (+), 2.96 eV for interstitial As (+), 3.41 eV for As on Rb (+, spin 1/2), 4.48 eV for Rb on P (+, spin 1/2) and 4.54 eV for Rb on As (+, spin 1/2). Where a defect costs more at a greater charge, by these energies it never takes that charge with the Fermi level in the gap. Around the P vacancy (3+), its 3 nearest Zn (at first 2.39 Å away) move about 0.75 Å outwards.", "n-type limit: −0.61 eV, counted from the conduction-band bottom into the gap, and so inside the band. Only with the Fermi level there would the Rb vacancy (−) and the Zn vacancy (2−) cost nothing. This is with chemical potentials, counted from the elements at 0 K, of −0.39 eV for Rb, −0.06 eV for Zn, −1.26 eV for As and −1.20 eV for P, in equilibrium with solid RbZnAs (structure by analogy), solid RbZnP (structure by analogy) and solid RbZn₁₃ from the Materials Project.", "In that growth, with the Fermi level at the conduction-band bottom, the formation energies, in the order in which the acceptors would pin it, are 0.61 eV for the Rb vacancy (−), 1.22 eV for the Zn vacancy (2−), 3.68 eV for P on Rb (4−), 3.80 eV for As on Rb (4−), 3.11 eV for As on Rb (3−, spin 1/2), 3.15 eV for interstitial P (3−), 3.22 eV for P on Rb (3−, spin 1/2), 3.26 eV for interstitial As (3−), 2.26 eV for the As vacancy (2−, spin 1/2), 3.45 eV for the As vacancy (3−), 3.52 eV for Zn on P (3−), 2.38 eV for P on Rb (2−), 2.42 eV for As on Rb (2−), 1.24 eV for the Zn vacancy (−, spin 1/2), 2.52 eV for Zn on P (2−, spin 1/2), 2.54 eV for interstitial P (2−, spin 1/2), 2.59 eV for interstitial As (2−, spin 1/2), 3.89 eV for Zn on As (3−), 2.62 eV for Zn on As (2−, spin 1/2), 1.66 eV for interstitial P (−), 5.16 eV for the P vacancy (3−), 1.89 eV for interstitial As (−), 1.97 eV for Zn on P (−, spin 1), 2.05 eV for Zn on As (−), 2.70 eV for the As vacancy (−), 2.75 eV for P on Rb (−, spin 1/2), 2.81 eV for As on Rb (−, spin 1/2), 5.83 eV for Rb on As (2−), 3.03 eV for the P vacancy (−), 6.29 eV for Rb on P (2−), 5.09 eV for Rb on As (−, spin 1/2) and 5.32 eV for Rb on P (−, spin 1/2). Where a defect costs more at a greater charge, by these energies it never takes that charge with the Fermi level in the gap. Around the Rb vacancy (−), its 6 nearest Zn (at first 3.58 to 3.63 Å away) move by under 0.05 Å on average, its 3 nearest P (at first 3.58 Å away) move about 0.1 Å outwards, its 3 nearest As (at first 3.63 Å away) move about 0.1 Å outwards, and its 6 nearest Rb (at first 4.14 Å away) move about 0.15 Å inwards.", "P on Rb (2+), P on Rb (+), P on Zn (2+), As on Rb (4+), As on Rb (3+), As on Zn (3+), As on Zn (2+), Zn on P (5+), Zn on P (4+), Zn on As (5+) and Zn on As (4+) are left out, since each doesn't hold that charge here, and takes electrons from the valence band or from distant atoms. The P vacancy (2−), Rb on P (4−), Rb on P (3−), Rb on As (4−) and Rb on As (3−) are left out, since each doesn't hold that charge here, and gives electrons to the conduction band or to distant atoms. Whether a defect holds a charge was tested only in PBEsol or r²SCAN, so a state that is left out might be held with the Fermi level between r²SCAN's band edge and HSE06's. Both limits lie beyond r²SCAN's own band edges, so such a state could pin the Fermi level sooner. A hole or an electron in a wide orbital that is made of a band's own states is taken to move with that band's edge from r²SCAN to HSE06. The formation energies above include that change, which is 0.23 eV for As on Rb (+, spin 1/2), 0.27 eV for the P vacancy (3−), 0.27 eV for the As vacancy (3−), 0.14 eV for interstitial P (2−, spin 1/2), 0.55 eV for Rb on P (2−), 0.27 eV for Rb on P (−, spin 1/2), 0.27 eV for Rb on As (2−), 0.14 eV for Rb on As (−, spin 1/2) and 0.27 eV for Zn on As (3−). Far inside a band, a charge state that wasn't calculated can form first. So may one that the defect doesn't hold at the band's edge. Such a limit can therefore be too hopeful, by up to about 1 eV.", "The remaining notes are on the crystal's structure and ground state.", "At its size, the gap in r²SCAN+rVV10 is typically 20 to 40% too narrow, by our tests, and can be under half the real one."]}, "run_times": {"this_property": ["Our DFT code, r²SCAN single point, 2 runs (6 atoms): 12 s (324 k-points) and 13 s (108 k-points) on 4 vCPUs (Intel Xeon).", "Our DFT code, r²SCAN single point with band energies, 3 runs (6 atoms): from 11 s (192 k-points, bands at 3 k-points) to 33 s (192 k-points, bands at 87 k-points) on 4 vCPUs (Intel Xeon), summing to 56 s.", "Our DFT code, HSE06 single point with band energies (6 atoms, 147 k-points, bands at 1 k-point): 38 s on 16 vCPUs (Intel Xeon).", "Our DFT code, r²SCAN DFPT Γ-point phonons, permittivity and Born charges with their ground state (6 atoms, 192 k-points, 3,200-point k-mesh for the density and further k-points of its own for the field's response): 1.7 min on 16 vCPUs (Intel Xeon).", "pydefect, finite-size charge corrections, 241 runs: 2 to 4 s each on 4 vCPUs, summing to 9.2 min.", "Its runs, timed or not, include those on the perfect crystal, and any on an element, but not those behind its hull of competing phases."]}}